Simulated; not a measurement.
{"formula": "Sc4ZrN4", "space_group": "I4/m", "property": "shifts of the vibrations at Γ with pressure", "method": {"name": "harmonic modes at Γ, from force constants by perturbation theory in r²SCAN, in cells with 2% less and more volume, with the shape and atoms relaxed", "program": "The DFT code, with our own scripts for the modes and their slopes", "known_error": "In our only test on a metal, Sb, the slope was nearly twice the measured one, while in 14 insulators without moments, half of 62 measured slopes, all under 10 cm⁻¹ per GPa, were met within 0.4."}, "notes": ["A Grüneisen parameter is −d ln ν/d ln V, and a slope is that times the frequency over the bulk modulus, both at zero pressure and 0 K.", "In our tests on 20 non-magnetic metals in r²SCAN, 1.5 times the k-points along each axis changed the highest line's Grüneisen parameter by 3% or less in 18, and by 10 and 14% in the other two.", "In our tests, two codes' Grüneisen parameters differed by up to 0.15 for lines above 170 cm⁻¹, and mostly by up to 0.4 for those from 90 to 150, and none under 90 was compared.", "The k-points can move a metal's low modes far: in our tests a denser mesh raised one by half in one metal, and made a large imaginary one real in another."], "caution": "Some of these results are doubtful; see the notes after them.", "structure": {"cell": {"a": 7.193, "c": 4.499}, "sites": [["Sc", "8h", 0.1865, 0.3908, 0], ["Zr", "2a", 0, 0, 0], ["N", "8h", 0.0983, 0.7033, 0]], "relaxed_in": "r²SCAN", "starting_structure": "a calculated one from the Alexandria database"}, "values": {"highest_mode_slope_cm-1_per_GPa": 3.5, "highest_mode_gruneisen_parameter": 1.14, "least_gruneisen_parameter_of_modes_from_50_cm-1": 0.88, "modes": [{"frequency_cm-1": 195, "symmetry": "Au", "allowed_in": "infrared", "gruneisen_parameter": 0.88, "slope_cm-1_per_GPa": 1.0, "kinetic_energy_and_motion": "Zr 72%, Sc 23%"}, {"frequency_cm-1": 223, "symmetry": "Eu", "allowed_in": "infrared", "gruneisen_parameter": 1.85, "slope_cm-1_per_GPa": 2.3, "kinetic_energy_and_motion": "Sc 50%, Zr 49%"}, {"frequency_cm-1": 256, "symmetry": "Ag", "allowed_in": "Raman", "gruneisen_parameter": 1.76, "slope_cm-1_per_GPa": 2.6, "kinetic_energy_and_motion": "Sc 98%"}, {"frequency_cm-1": 281, "symmetry": "Bg", "allowed_in": "Raman", "gruneisen_parameter": 0.92, "slope_cm-1_per_GPa": 1.5, "kinetic_energy_and_motion": "Sc 97%"}, {"frequency_cm-1": 284, "symmetry": "Eg", "allowed_in": "Raman", "gruneisen_parameter": 1.05, "slope_cm-1_per_GPa": 1.7, "kinetic_energy_and_motion": "Sc 97%"}, {"frequency_cm-1": 298, "symmetry": "Bu", "allowed_in": "neither Raman nor infrared", "gruneisen_parameter": 1.18, "slope_cm-1_per_GPa": 2.0, "kinetic_energy_and_motion": "Sc 98%"}, {"frequency_cm-1": 323, "symmetry": "Bg", "allowed_in": "Raman", "gruneisen_parameter": 1.69, "slope_cm-1_per_GPa": 3.1, "kinetic_energy_and_motion": "Sc 97%"}, {"frequency_cm-1": 327, "symmetry": "Eu", "allowed_in": "infrared", "gruneisen_parameter": 1.36, "slope_cm-1_per_GPa": 2.5, "kinetic_energy_and_motion": "Sc 77%, Zr 20%"}, {"frequency_cm-1": 329, "symmetry": "Ag", "allowed_in": "Raman", "gruneisen_parameter": 1.29, "slope_cm-1_per_GPa": 2.4, "kinetic_energy_and_motion": "Sc 99%"}, {"frequency_cm-1": 425, "symmetry": "Eu", "allowed_in": "infrared", "gruneisen_parameter": 1.82, "slope_cm-1_per_GPa": 4.4, "kinetic_energy_and_motion": "N 83%"}, {"frequency_cm-1": 441, "symmetry": "Bu", "allowed_in": "neither Raman nor infrared", "gruneisen_parameter": 1.76, "slope_cm-1_per_GPa": 4.4, "kinetic_energy_and_motion": "N 98%; stretches Sc–N"}, {"frequency_cm-1": 446, "symmetry": "Bg", "allowed_in": "Raman", "gruneisen_parameter": 1.42, "slope_cm-1_per_GPa": 3.6, "kinetic_energy_and_motion": "N 97%; stretches Zr–N and Sc–N"}, {"frequency_cm-1": 451, "symmetry": "Au", "allowed_in": "infrared", "gruneisen_parameter": 1.93, "slope_cm-1_per_GPa": 4.9, "kinetic_energy_and_motion": "N 78%, Sc 22%; stretches Sc–N"}, {"frequency_cm-1": 453, "symmetry": "Eg", "allowed_in": "Raman", "gruneisen_parameter": 1.77, "slope_cm-1_per_GPa": 4.5, "kinetic_energy_and_motion": "N 97%; stretches Sc–N"}, {"frequency_cm-1": 491, "symmetry": "Ag", "allowed_in": "Raman", "gruneisen_parameter": 1.23, "slope_cm-1_per_GPa": 3.5, "kinetic_energy_and_motion": "N 99%; stretches Sc–N"}, {"frequency_cm-1": 514, "symmetry": "Eu", "allowed_in": "infrared", "gruneisen_parameter": 1.13, "slope_cm-1_per_GPa": 3.3, "kinetic_energy_and_motion": "N 96%; stretches Sc–N"}, {"frequency_cm-1": 537, "symmetry": "Ag", "allowed_in": "Raman", "gruneisen_parameter": 1.32, "slope_cm-1_per_GPa": 4.0, "kinetic_energy_and_motion": "N 99%; stretches Sc–N"}, {"frequency_cm-1": 540, "symmetry": "Bg", "allowed_in": "Raman", "gruneisen_parameter": 1.14, "slope_cm-1_per_GPa": 3.5, "kinetic_energy_and_motion": "N 97%; stretches Sc–N"}], "bulk_modulus_GPa": 176, "percent_change_of_axes_for_1_percent_of_volume": {"a": 0.35, "c": 0.3}}, "ground_state": {"method": "r²SCAN", "program": "dft", "energy_above_hull_meV_per_atom": 52, "magnetic_order": "none"}, "notes_on_the_results": {"notes": ["If it's really a metal, free electrons largely hide the infrared lines.", "A separate calculation of its harmonic spectrum, by frozen waves, found no imaginary mode at its own wavevectors."]}, "run_times": {"this_property": ["r²SCAN relaxation in a fixed cell, 5 runs (9 atoms, 768 k-points): from 7 s (2 steps) to 29 s (3 steps) on 16 vCPUs, summing to 97 s.", "r²SCAN DFPT Γ-point phonons with their ground state, 3 runs (9 atoms, 768 k-points): 4.1 to 20 min each on 16 vCPUs, summing to 30 min.", "Together these used 8.4 vCPU-hours."]}}